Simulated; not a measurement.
{"formula": "Ca2AgCuF8", "space_group": "P-1", "property": "band gap and magnetic moments under pressure", "method": {"name": "r²SCAN, from cells of slightly less and more volume with the shape and atoms relaxed, at 0 K", "program": "dft", "known_error": "In our tests of r²SCAN on nine mostly stiff crystals without moments, the gap's dE/d ln V was on average 1.0 eV from the measured one and its dE/dP 7 meV per GPa, though a soft crystal's error per GPa can be many times that, and those tests say nothing of a magnet's slopes."}, "notes": ["The remaining notes are on the crystal's structure and ground state.", "r²SCAN can choose the wrong magnetic order, or give one to a crystal that really has none."], "caution": "Some of these results are doubtful; see the notes after them.", "structure": {"cell": {"a": 3.907, "b": 5.327, "c": 7.8, "alpha": 82.27, "beta": 88.85, "gamma": 82.08}, "sites": [["Ag", "1a", 0, 0, 0], ["Ca", "2i", 0.4966, 0.4894, 0.2556], ["Cu", "1b", 0, 0, 0.5], ["F", "2i", 0.0534, 0.2706, 0.7796], ["F", "2i", 0.0581, 0.2232, 0.2948], ["F", "2i", 0.4041, 0.7608, 0.4714], ["F", "2i", 0.449, 0.7467, 0.9739]], "relaxed_in": "r²SCAN", "starting_structure": "a calculated one from the Alexandria database"}, "values": {"gap_slope_with_pressure_meV_per_GPa": -30.7, "gap_slope_with_log_volume_eV": 1.93, "least_direct_gap_slope_with_log_volume_eV": -0.18, "log_moment_slope_with_log_volume": 0.1, "hydrostatic_bulk_modulus_GPa": 62.8}, "ground_state": {"method": "r²SCAN", "program": "dft", "energy_above_hull_meV_per_atom": 37, "band_gap_eV": 1.19, "magnetic_order": "ferrimagnetic"}, "notes_on_the_results": {"notes": ["With 2% less and more volume (steps of 0.02 in ln V), and the shape and atoms relaxed, in the same magnetic order, the pressure changes by +1.33 and −1.18 GPa, which is a bulk modulus of 62.8 GPa. Each 1% of volume changes a by 0.35%, b by 0.33% and c by 0.38%, and the angles too.", "The r²SCAN gap changes by −40 meV when squeezed and by +37 meV when stretched, so dE/d ln V is 1.93 eV and dE/dP is −30.7 meV per GPa.", "The least direct gap changes by +1 meV when squeezed and by −6 meV when stretched, so its dE/d ln V is −0.18 eV and its dE/dP is 2.9 meV per GPa. The two sides differ, so that slope is rough.", "The integral of the spin density's size, which is 0.18 μB per atom, changes by −0.20% when squeezed and by +0.19% when stretched, so d ln m/d ln V is 0.10.", "A slope of under 1 eV in the volume is within the method's error, so even its sign is unsure.", "The remaining notes are on the crystal's structure and ground state.", "Without a U, the gap in r²SCAN of a compound with moments on an open d shell can be several times too narrow."]}, "run_times": {"this_property": ["r²SCAN relaxation in a fixed cell, 9 runs (12 atoms, 240 k-points, spin-polarised): from 25 s (2 steps) to 47 s (4 steps) on 16 vCPUs (AMD EPYC), summing to 5.1 min.", "r²SCAN single point with band energies, 3 runs (12 atoms, 240 k-points, spin-polarised): from 20 s (bands at 111 k-points) to 22 s (bands at 114 k-points) on 16 vCPUs (AMD EPYC), summing to 64 s.", "Together these used 98 vCPU-minutes."]}}